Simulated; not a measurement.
{"formula": "MgHgSn2P4", "space_group": "I-4", "property": "point defect", "of": {"defect": "Mg vacancy"}, "method": {"name": "DD-RSH-CAM supercell at one k-point, with the atoms held where r²SCAN+rVV10 left them after a search in PBEsol, and corrected for its size", "program": "VASP 6.6.1, with our DFT code for the band gap and the permittivities, and pydefect 0.10.1 for the correction"}, "notes": ["Charges from +4 to −2 were calculated, in a supercell of 48 atoms whose images lie 10.9 Å apart. There, at one mean-value k-point, away from Γ, VASP relaxed 41 defect structures with PBEsol, and then, with r²SCAN+rVV10, the best at each charge that the defect held. A relaxation stops, often at its first step in the second functional, once it is predicted to gain under 4 meV more in the first or 8 meV in the second, and that gain is counted. One that runs out of steps may have up to 50 meV left. The size correction (after Kumagai and Oba) uses a static permittivity of 13.6 to 13.9 by axis.", "VASP then ran DD-RSH-CAM on six of the defect's structures and on the perfect cell, with the atoms held. Those are the states that were stable in r²SCAN or might become so, and the hybrid hasn't tested any other charge. The valence-band top is the perfect cell's highest level, moved by r²SCAN's step from its k-point to the true top, and the gap of 1.4 eV is DD-RSH-CAM's by our DFT code. These values leave out spin–orbit coupling, which narrows the ground state's gap by 0.02 eV. DD-RSH-CAM's share of exact exchange falls from 100% at short range to 10% at long range, which is the inverse of the crystal's electronic permittivity, and is half way between at 0.4 Å.", "At a charge of 0 or above, the vacancy's holes can bond the anions around it in many ways. So further starting structures brought those anions together, or moved one towards the empty site. The most promising new structures, if any, were also relaxed in r²SCAN+rVV10, and count where it finds them clearly lower. A still lower one isn't ruled out.", "The remaining notes are on the crystal's structure and ground state.", "Without spin–orbit coupling, a narrow gap in r²SCAN+rVV10 of a compound of Sb, Te, Hg or Tl can be too wide as well as too narrow."], "caution": "Some of these results are doubtful; see the notes after them.", "values": {"host_band_gap_eV": 1.38}, "structure": {"cell": {"a": 5.889, "c": 11.505}, "sites": [["Mg", "2a", 0, 0, 0], ["Hg", "2c", 0, 0.5, 0.25], ["Sn", "2b", 0, 0, 0.5], ["Sn", "2d", 0, 0.5, 0.75], ["P", "8g", 0.2457, 0.2527, 0.6237]], "relaxed_in": "r²SCAN+rVV10", "starting_structure": "a calculated one from the Open Quantum Materials Database"}, "ground_state": {"method": "r²SCAN+rVV10", "program": "our DFT code", "energy_above_hull_meV_per_atom": 43, "magnetic_order": "none"}, "notes_on_the_results": {"notes": ["As the Fermi level rises through the gap, the defect's charge goes from +2 to +1, then 0, then −2. (+2/+1) lies 0.60 eV above the valence-band top and 0.78 eV below the conduction-band bottom. (+1/0) lies 0.78 eV above the valence-band top and 0.60 eV below the conduction-band bottom. (0/−2) lies 0.79 eV above the valence-band top and 0.59 eV below the conduction-band bottom. It takes more than one electron at once (negative U), and there the charge −1 lies at most 0.59 eV higher (as 0 with a free electron).", "Counting from the valence-band top, the study from r²SCAN+rVV10's energies, in HSE06's gap of 1.3 eV, has (+2/+1) at 0.49 eV; (+1/−2) at 0.68 eV. That puts (+2/+1) 0.85 eV and (+1/−2) 0.66 eV below HSE06's conduction-band bottom.", "At a charge of −2, its 4 nearest P (at first 2.53 Å away) move about 0.3 Å inwards. At a charge of 0, one P atom nearby moves 2.5 Å, into the empty site, and then has 3 P at 2.27 to 2.32 Å. At a charge of +1, with one unpaired electron and 48% of the atoms' spin on two Sn, one P atom nearby moves 2.6 Å, into the empty site, and then has 3 P at 2.27 to 2.31 Å. At a charge of +2, one P atom nearby moves 2.6 Å, into the empty site, and then has 3 P at 2.26 to 2.29 Å.", "At a charge of 0, +1 and +2 it has in effect become P on Mg's site beside a vacancy of P. No barrier to that change was calculated, so a plain vacancy may persist, with other levels. Only the nearest neighbours are listed, so longer bonds may be left out.", "The charge +1 is stable by only 0.09 eV, which is within this method's error, so it may not be stable at all."], "on_the_method": {"known_error": "This sort of defect wasn't checked systematically, but donors' levels deeper than 0.1 eV were 0.4 eV from measured ones on average, and anion vacancies' 0.2 eV."}}, "run_times": {"this_property": ["Our DFT code, r²SCAN DFPT permittivity and Born charges with their ground state (8 atoms, 128 k-points, 9×9×9 k-mesh for the density and further k-points of its own for the field's response): 1.8 min on 16 vCPUs (Intel Xeon).", "Our DFT code, RPA@r²SCAN dielectric matrix at one q-point with its ground state (8 atoms, 4 k-points, 832 empty bands, 150 eV screening cutoff): 16 s on 16 vCPUs (AMD EPYC).", "Our DFT code, DD-RSH-CAM single point (8 atoms, 75 k-points): 50 s on 16 vCPUs (AMD EPYC).", "Our DFT code, DD-RSH-CAM's screened stand-in single point with band energies (8 atoms, 75 k-points, bands at 1 k-point): 68 s on 16 vCPUs (AMD EPYC).", "Our DFT code, r²SCAN single point, 2 runs (8 atoms): 6 s (4×4×4 k-mesh) and 10 s (200 k-points) on 4 vCPUs (AMD EPYC).", "Our DFT code, r²SCAN single point with band energies, 2 runs (8 atoms, 4×4×4 k-mesh): 6 s (bands at 18 k-points) and 11 s (bands at 62 k-points) on 4 vCPUs (AMD EPYC).", "Our DFT code, HSE06 single point with band energies (8 atoms, 75 k-points, bands at 2 k-points): 27 s on 16 vCPUs (AMD EPYC 9R45).", "Our DFT code, r²SCAN single point with band energies (8 atoms, 5×5×5 k-mesh, bands at 4 k-points): 28 s on 4 vCPUs (AMD EPYC 7R43).", "Our DFT code, r²SCAN DFPT Γ-point phonons, permittivity and Born charges with their ground state (8 atoms, 128 k-points, 9×9×9 k-mesh for the density and further k-points of its own for the field's response): 85 s on 16 vCPUs (Intel Xeon).", "pydefect, finite-size charge corrections, 49 runs: 2 to 3 s each on 4 vCPUs (AMD EPYC), summing to 1.8 min.", "Its runs, timed or not, include those on the perfect crystal, and the semilocal search for the defect's structures."]}}